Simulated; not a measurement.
{"formula": "MnPd6Sb", "space_group": "P4/mmm", "property": "altermagnetism and spin splitting", "method": {"name": "r²SCAN", "program": "dft", "known_error": "Its classing of a given order agreed with a second analysis for all 137 antiferromagnets in our tests, so it is as sure as the calculated order and structure."}, "notes": ["The values leave out spin–orbit coupling.", "The remaining notes are on the crystal's structure and ground state.", "r²SCAN can give a metal moments that are too large, or that the real one lacks, and can choose the wrong order."], "values": {"is_altermagnet": false, "largest_spin_moment_within_a_sphere_μB": 4.27}, "structure": {"cell": {"a": 5.571, "c": 4.005}, "sites": [["Mn", "1a", 0, 0, 0], ["Pd", "2f", 0, 0.5, 0], ["Pd", "4k", 0.247, 0.247, 0.5], ["Sb", "1c", 0.5, 0.5, 0]], "relaxed_in": "r²SCAN", "starting_structure": "a calculated one from the Alexandria database"}, "ground_state": {"method": "r²SCAN", "program": "dft", "energy_above_hull_meV_per_atom": 8, "magnetic_order": "antiferromagnetic"}, "notes_on_the_results": {"notes": ["In the calculated order, spins are parallel out to 4.00 Å, and opposed in half of the Mn–Mn pairs at 5.57 Å and in half at 6.86 Å. The real crystal's pattern can be another.", "It isn't an altermagnet, since a translation takes one spin's atoms to the other's, which makes the two spins' bands the same at every k-point. None of the orders that were searched is one."]}}